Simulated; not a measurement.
{"formula": "TaPtAl", "space_group": "F-43m", "property": "Seebeck coefficient against doping and temperature", "of": {"carriers": "electrons"}, "method": {"name": "Boltzmann equation at a constant relaxation time, on HSE06's bands with spin–orbit coupling, as our own script fitted them to its levels and r²SCAN's", "program": "The DFT code and BoltzTraP2 26.3.1", "known_error": "In our tests on 16 doped crystals with gaps under 1 eV in r²SCAN, it missed 66 measured coefficients by 20 μV/K in the median, and nine in ten by under 70."}, "notes": ["BoltzTraP2 interpolated the bands from 244 k-points that symmetry leaves distinct, and misses further points near the edges by about 2 meV.", "In an intermetallic compound of a transition metal, HSE06 can make the gap far too wide.", "Each mass is that of one parabolic band with as many electrons and the same conductivity or Seebeck coefficient. Those are of the electrons alone, and count the undoped crystal's own among them.", "While one sign of carrier conducts, the coefficient depends on how the relaxation time changes with energy, and not on its length. The second set of values has scattering in proportion to the density of states, which in doped crystals missed measurements by more, nearly always falling short, and sometimes had the wrong sign.", "The highest power factor is sought among the dopings of 10¹⁷ to 10²¹ per cm³ that give the coefficient the carriers' own sign, and leave the Fermi level within 0.5 eV of the gap.", "Doping only moves the Fermi level in the static crystal's bands, which is crude at 10²¹ per cm³. Phonon drag and polarons are left out, and whether the crystal can be so doped or so heated isn't calculated.", "The remaining notes are on the crystal's structure and ground state.", "In an intermetallic compound, boride, carbide or silicide of a transition metal, the gap in r²SCAN can be too wide as well as too narrow.", "With spin–orbit coupling a gap in r²SCAN is usually too narrow, so it needn't be nearer the real one than the gap without."], "caution": "Some of these results are doubtful; see the notes after them.", "values": {"net_doping_per_cm3": [1e+18, 1e+19, 1e+20, 1e+21], "seebeck_coefficient_microvolt_per_K": {"300 K": [-426, -233, -82, -22], "600 K": [-520, -324, -147, -49], "900 K": [-560, -383, -198, -80]}, "seebeck_coefficient_with_scattering_by_density_of_states_microvolt_per_K": {"300 K": [-374, -183, -44, 7], "600 K": [-460, -264, -90, 10], "900 K": [-507, -315, -130, 3]}, "conductivity_over_relaxation_time_1e18_per_ohm_m_s": {"300 K": [0.11, 1.1, 9.4, 52], "600 K": [0.095, 0.94, 8.6, 51], "900 K": [0.085, 0.82, 7.6, 48]}, "undoped_seebeck_coefficient_microvolt_per_K": {"600 K": -179, "900 K": -118}, "undoped_seebeck_coefficient_with_scattering_by_density_of_states_microvolt_per_K": {"600 K": -784, "900 K": -518}, "undoped_conductivity_over_relaxation_time_1e18_per_ohm_m_s": {"600 K": 0.0003, "900 K": 0.018}, "undoped_carriers_of_each_sign_per_cm3": {"600 K": 1900000000000000.0, "900 K": 1.4e+17}, "fermi_level_above_the_conduction_band_bottom_eV": {"300 K": [-0.06, 0.0, 0.11, 0.42], "600 K": [-0.19, -0.06, 0.09, 0.4], "900 K": [-0.33, -0.15, 0.05, 0.38]}, "conductivity_mass_in_electron_masses": {"300 K": [0.26, 0.27, 0.3, 0.54], "600 K": [0.3, 0.3, 0.33, 0.56], "900 K": [0.34, 0.34, 0.37, 0.59]}, "seebeck_mass_in_electron_masses": {"300 K": [0.59, 0.59, 0.62, 0.74], "600 K": [0.61, 0.62, 0.64, 0.83], "900 K": [0.65, 0.66, 0.68, 0.93]}, "highest_power_factor_over_relaxation_time_1e10_W_per_m_K2_s": {"300 K": 7.1, "600 K": 19, "900 K": 32}, "doping_at_that_power_factor_per_cm3": {"300 K": 4e+19, "600 K": 1e+20, "900 K": 2e+20}, "seebeck_coefficient_at_that_power_factor_microvolt_per_K": {"300 K": -135, "600 K": -144, "900 K": -142}, "gap_of_these_bands_eV": 1.12}, "structure": {"cell": {"a": 6.035}, "sites": [["Ta", "4a", 0, 0, 0], ["Pt", "4c", 0.25, 0.25, 0.25], ["Al", "4b", 0.5, 0.5, 0.5]], "relaxed_in": "r²SCAN", "starting_structure": "a calculated one from the Alexandria database"}, "ground_state": {"method": "r²SCAN", "program": "dft", "energy_above_hull_meV_per_atom": 26, "magnetic_order": "none"}, "notes_on_the_results": {"notes": ["The bands are r²SCAN's, corrected by a fit to HSE06's own levels at 58 k-points. Near the edges the fit misses a point that is left out of it by about 2 meV, on average.", "The bands have a gap of 1.12 eV, against a gap of 0.71 eV in r²SCAN with spin–orbit coupling.", "Within 0.3 eV of their bottom, the conduction bands have minima at X (3 valleys). Valleys with a barrier of under 15 meV between them count as one.", "The undoped crystal's own electrons and holes change the coefficient by 10 μV/K or more up to 10¹⁸ per cm³ at 900 K, and the second set's often at heavier doping and lower temperature too. Those values hang on the gap, and on giving electrons and holes the same relaxation time.", "The undoped values hang on the gap, and the coefficient above all on the assumption that electrons and holes have the same relaxation time. At 600 K they hold only for a perfect crystal, since a real one's defects can outnumber so few carriers. At 600 K the coefficient can be tens of μV/K off, since the sums count no state over 18 kT from the Fermi level. At 300 K the gap is too wide for the sums to give them."]}, "run_times": {"this_property": ["r²SCAN+SOC single point with band energies, 6 runs (3 atoms, 7×7×7 k-mesh): from 7 s (bands at 10 k-points) to 27 s (bands at 95 k-points) on 4 vCPUs (Intel Xeon), summing to 95 s.", "Gaussian-process model of a hybrid's correction to the bands, 3 runs: 1 to 2 s each on 4 vCPUs (AMD EPYC), summing to 4 s.", "HSE06+SOC single point with band energies, 2 runs (3 atoms, 5×5×5 k-mesh, light settings): 34 s (bands at 28 k-points) and 34 s (bands at 20 k-points) on 16 vCPUs (Intel Xeon).", "BoltzTraP2, band interpolation and Boltzmann transport (3 atoms, 10 bands, 244 irreducible k-points): 23 s on 4 vCPUs (AMD EPYC).", "BoltzTraP2, band interpolation and search for valleys (3 atoms, 10 bands, 244 irreducible k-points): 24 s on 4 vCPUs (AMD EPYC).", "Together these used 28 vCPU-minutes."]}}